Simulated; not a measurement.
{"formula": "Mg2MnHfO6", "space_group": "R3", "property": "magnetocrystalline anisotropy and orbital moments", "method": {"name": "r²SCAN with spin–orbit coupling, in the projected form, by second variation", "program": "dft", "known_error": "On insulators with first-row d³ or high-spin d⁵ ions in our tests, it missed the measured anisotropy by up to 0.35 meV per magnetic atom. On eight of those in the DFT code, second variation missed by up to 0.13 meV, which was half of that crystal's measured value, and gave the wrong sign for one with a tiny anisotropy. r²SCAN has no unique form for spins that can tilt. On 60 random magnets with small cells, in the DFT code but with older PAW data and coarser k-meshes, the spin–orbit part in its multicollinear form, which we trust less, differed from the projected form's by a median of 21%, and had the other sign for 6. In the projected form, second variation came within 10% of self-consistent runs for 56 of the 58 of those that had both."}, "notes": ["With so heavy an element, second variation can be a third off a self-consistent result.", "The anisotropy is for 0 K, and includes the dipolar energy. We haven't tested the orbital moments against measurements.", "The remaining notes are on the crystal's structure and ground state.", "In our tests on oxides, the gap in r²SCAN with a U missed measured ones by 0.5 eV on average, and was about as often too wide as too narrow.", "r²SCAN+U can choose the wrong magnetic order, or give one to a crystal that really has none."], "caution": "Some of these results are doubtful; see the notes after them.", "structure": {"cell": {"a": 5.121, "c": 13.762}, "sites": [["Mg", "3a", 0, 0, 0], ["Mg", "3a", 0, 0, 0.4936], ["Mn", "3a", 0, 0, 0.7015], ["Hf", "3a", 0, 0, 0.2088], ["O", "9b", 0.0386, 0.337, 0.7715], ["O", "9b", 0.0479, 0.6784, 0.2772]], "relaxed_in": "r²SCAN+U (U = 1.7 eV on Mn)", "starting_structure": "a calculated one from the Alexandria database"}, "values": {"anisotropy_constant_MJ_per_m3": -0.015, "anisotropy_energy_meV_per_magnetic_atom": -0.0097, "easy_plane_at_right_angles_to": "c", "direction_is_clear_of_the_known_error": false, "spin_magnetisation_T": 0.34, "orbital_moments_μB": {"spins along c": {"Mn": -0.019}, "spins along a": {"Mn": -0.018}}}, "ground_state": {"method": "r²SCAN+U", "program": "dft", "energy_above_hull_meV_per_atom": 83, "magnetic_order": "ferromagnetic"}, "notes_on_the_results": {"notes": ["Spin–orbit coupling is added to the collinear state by second variation. In r²SCAN the spin moments within atomic spheres are Mn 2.53 μB. This calculation leaves out the U, so its moments and gap differ from the ground state's. Without spin–orbit coupling, and on a rough k-mesh, the gap is about 2.6 eV.", "The spins come out lying in the plane at right angles to c. Along c they cost 0.0097 meV per magnetic atom more, so K = −0.0149 MJ/m³. K is less than semilocal functionals usually miss by in an insulator, so which direction is easier isn't settled.", "In meV per magnetic atom, the energy along a less that along c is made of −0.0067 from spin–orbit coupling in second variation and −0.0030 from the dipolar fields between the atoms (without a sample's shape). Half the change in each element's spin–orbit energy is Mg −0.0002, Mn −0.0049, Hf −0.0022, O +0.0008. That splits what two elements cause together equally between them, and would add up to the first part if second order were exact.", "Orbital moments are means over a site's atoms, projected on orthogonalised (Löwdin) atomic orbitals, in second variation, and positive where parallel to the atom's spin.", "The anisotropy field 2|K|/M would be 0.111 T, but no field, magnetic hardness or energy product is given as a value, since K's sign isn't settled.", "The dipolar part is summed over the spin density of the run without spin–orbit coupling. It leaves out each atom's field on itself, taking an atom to be all the points that lie nearest to it. With touching spheres as the atoms, it would be −0.0024 meV per magnetic atom, in place of −0.0030.", "In its projected form, r²SCAN sees the spin density only along the direction that is being tested, so a tilt of the spins away from that direction has no exchange field.", "The finest k-mesh has 784 points, with a smearing of 0.05 eV. The directions are compared by their free energies at that smearing. The PAW data and the cutoff, of 594 eV, are the defaults of the DFT code."]}, "run_times": {"this_property": ["r²SCAN single point (10 atoms, 98 k-points, spin-polarised): 14 s on 4 vCPUs (Intel Xeon).", "NumPy and SciPy, dipolar sum over the spin density: 6 s on 4 vCPUs (Intel Xeon).", "r²SCAN single point with force-theorem magnetic anisotropy, continued from the converged state, 2 runs (10 atoms, 98 k-points, spin-polarised): 34 s and 2.0 min (784-point k-mesh for the non-self-consistent bands) on 4 vCPUs (Intel Xeon).", "Together these used 11 vCPU-minutes."]}}